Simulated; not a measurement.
{"formula": "Rb3AsF6", "space_group": "R3", "property": "band gap", "method": {"name": "HSE06, without phonons or spin–orbit coupling, but for the values that name the coupling", "program": "dft"}, "notes": ["Coordinates of k are in the reciprocal axes of the conventional cell."], "caution": "The crystal's structure or ground state is in some doubt; see the notes after the results.", "structure": {"cell": {"a": 6.717, "c": 15.075}, "sites": [["Rb", "3a", 0, 0, 0], ["Rb", "3a", 0, 0, 0.2464], ["Rb", "3a", 0, 0, 0.4931], ["As", "3a", 0, 0, 0.7536], ["F", "9b", 0.0476, 0.8086, 0.8311], ["F", "9b", 0.0638, 0.3277, 0.3627]], "relaxed_in": "r²SCAN", "starting_structure": "a calculated one from the Open Quantum Materials Database"}, "values": {"band_gap_eV": 6.46, "gap_type": "direct", "valence_top_at": "zone-boundary point k = (0.5, 0, 0.5)", "conduction_bottom_at": "zone-boundary point k = (0.5, 0, 0.5)", "least_direct_gap_eV": 6.46, "band_gap_with_spin_orbit_eV": 6.44}, "ground_state": {"method": "r²SCAN", "program": "dft", "energy_above_hull_meV_per_atom": 61, "band_gap_eV": 5.48, "magnetic_order": "none"}, "notes_on_the_results": {"notes": ["The gap with spin–orbit coupling is HSE06's, less the 0.02 eV that the coupling takes from the gap in r²SCAN on this structure.", "The remaining notes are on the crystal's structure and ground state.", "Learned potentials relaxed some other structures of this formula and put them higher, and DFT didn't calculate them, so one may still be lower."], "on_the_method": {"known_error": "In our tests on 19 halides to which it gave over 6 eV, HSE06 was 2 eV narrower than the measured gap on average."}}, "run_times": {"this_property": ["HSE06 single point with band energies (10 atoms, 3×3×3 k-mesh, bands at 5 k-points): 8 s on 16 vCPUs (AMD EPYC).", "r²SCAN+SOC single point with band energies (10 atoms, 4×4×4 k-mesh, with a search for the band edges over many further k-points): 11 s on 16 vCPUs (AMD EPYC).", "Together these used 5.1 vCPU-minutes.", "Of these, the runs added for a study of the band edges with spin–orbit coupling (methods run: r²SCAN+SOC) used 2.9 vCPU-minutes.", "A calculation may also rest on runs that weren't added for it."]}}